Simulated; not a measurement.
{"formula": "Ta2Nb6V", "space_group": "P-1", "property": "electric field gradients and quadrupole couplings", "method": {"name": "r²SCAN", "program": "dft", "known_error": "In our tests on 74 crystals, none a known magnet or with a U, 83 quadrupole couplings lay typically 10% from the measured ones, but small ones can be far off, and in four salts with nearly degenerate d orbitals Fe's Mössbauer splittings were mostly 1.6 to 3 times too large."}, "notes": ["The gradients are for atoms at rest. Vzz is the tensor's principal value of largest size. A coupling is the size of eQVzz/h, for the isotope's tabulated quadrupole moment Q (Stone, IAEA, INDC(NDS)-0833, 2021). A site's number counts its element's sites in the structure's order.", "Spin–orbit coupling is left out, which can move the gradients at and beside Ta. In our tests it moved some heavy elements' by next to nothing, and Bi's in Bi₂Se₃ by over half.", "The gradients are those of the magnetic state, whose order, uneven filling of the orbitals or slight distortion can give a site a gradient or an asymmetry that the structure's symmetry forbids. Where it makes a site's atoms differ, the largest is given. An NQR line leaves out the hyperfine field of that order, which would split it.", "The remaining notes are on the crystal's structure and ground state.", "r²SCAN can give a metal moments that are too large, or that the real one lacks, and can choose the wrong order."], "caution": "Some of these results are doubtful; see the notes after them.", "values": {"sites": {"Ta": {"Vzz_1e21_V_per_m2": -1.41, "asymmetry": 0.79, "isotope": "181Ta", "quadrupole_coupling_size_MHz": 108, "highest_NQR_line_MHz": 21.7}, "Nb1": {"Vzz_1e21_V_per_m2": -1.02, "asymmetry": 0.46, "Vzz_axis": "at 87° to its shortest bond (to Nb)", "isotope": "93Nb", "quadrupole_coupling_size_MHz": 7.87, "highest_NQR_line_MHz": 1.29}, "Nb2": {"Vzz_1e21_V_per_m2": 0.98, "asymmetry": 0.1, "Vzz_axis": "at 44° to its shortest bond (to Nb)", "isotope": "93Nb", "quadrupole_coupling_size_MHz": 7.6, "highest_NQR_line_MHz": 1.27}, "Nb3": {"Vzz_1e21_V_per_m2": -0.95, "asymmetry": 0.41, "Vzz_axis": "at 87° to its shortest bond (to Nb)", "isotope": "93Nb", "quadrupole_coupling_size_MHz": 7.35, "highest_NQR_line_MHz": 1.21}, "V": {"Vzz_1e21_V_per_m2": -0.43, "asymmetry": 0.29, "isotope": "51V", "quadrupole_coupling_size_MHz": 0.537, "highest_NQR_line_MHz": 0.114}}}, "structure": {"cell": {"a": 2.846, "b": 7.151, "c": 8.021, "alpha": 79.17, "beta": 89.97, "gamma": 82.39}, "sites": [["Ta", "2i", 0.1158, 0.6676, 0.5546], ["Nb", "2i", 0.2276, 0.3302, 0.1091], ["Nb", "2i", 0.3425, 0.9985, 0.6722], ["Nb", "2i", 0.4446, 0.6732, 0.2196], ["V", "1a", 0, 0, 0]], "relaxed_in": "r²SCAN", "starting_structure": "a calculated one from the Alexandria database"}, "ground_state": {"method": "r²SCAN", "program": "dft", "energy_above_hull_meV_per_atom": 44, "magnetic_order": "antiferromagnetic"}, "notes_on_the_results": {"notes": ["At Nb1, a coarser mesh of k-points changes the gradient by 11%.", "At Nb2, a coarser mesh of k-points changes the gradient by 7%.", "At Nb3, a coarser mesh of k-points changes the gradient by 8%.", "By Löwdin's projections, Nb1's d orbitals hold 4.40 electrons, and dxy + dx²−y² − (dxz + dyz)/2 − dz² is +0.05, with z along the axis of Vzz; Nb2's d orbitals hold 4.40 electrons, and dxy + dx²−y² − (dxz + dyz)/2 − dz² is −0.02, with z along the axis of Vzz; Nb3's d orbitals hold 4.41 electrons, and dxy + dx²−y² − (dxz + dyz)/2 − dz² is +0.03, with z along the axis of Vzz. These counts move charge from anions to cations, so they compare only between sites with like neighbours, and to about 0.03 electron. A positive imbalance makes Vzz more positive, but uneven p orbitals, which aren't counted, often outweigh it.", "At Ta and V, a coarser mesh of k-points may change the gradient by up to a quarter, or by 0.04 × 10²¹ V/m² where it is small."]}, "run_times": {"this_property": ["r²SCAN single point with electric field gradients, 2 runs (18 atoms, spin-polarised): 2.4 min (288 k-points) and 4.8 min (648 k-points) on 16 vCPUs (AMD EPYC).", "r²SCAN single point (18 atoms, 300 k-points, spin-polarised): 3.3 min on 16 vCPUs (AMD EPYC).", "Together these used 2.8 vCPU-hours."]}}